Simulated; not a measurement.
{"material": "amorphous SiO₂/largely crystalline HfO₂ with an oxide layer of 50% Ba and 50% In, at 3.6×10¹⁴ cations/cm²", "family": "thinner and thicker dipole layers between amorphous silica and largely crystalline hafnia", "design": {"dopant": "Ba", "codopant": "In", "share": 50, "cations": 4}, "added_cations_1e14_per_cm2": {"Ba": 1.81, "In": 1.81}, "method": "Learned potentials made this structure. NEP89 quenched the two films, and PET-MAD relaxed them, and then, with every mass set to 25 u, melted the middle of the stack at 5000 K, held it at 3200 K for 4.5 ps, cooled it to 1400 K in 9 ps and then to 100 K, and relaxed it. r²SCAN at 500 eV (PAW, Γ point, dipole correction) then relaxed it for up to 12 steps, towards 0.12 eV/Å. Atoms tagged 0 stayed where the potentials put them, and those tagged 2 moved as one body. The undoped stacks' and crystalline oxides' values were calculated beforehand in the DFT code, with the same PAW files. A threshold shift is the vacuum step of a blank, which is the same stack with a layer of HfO₂, less this stack's. The blank's layer has as many cations as this one. What HSE06 adds to the blank is taken from a blank with eight. No cell was tested for whether bonds still join the silica to the hafnia.", "check_against_measurements": "At this dose the method failed its check. With La, Al and Y, mean shifts from the blank were 0.165 V off, where predicting no shift gives 0.166, though the three came out in the measured order. From the stack with no layer, which wasn't the check's zero, they were 0.05 V off. The measured values were interpolated or scaled from other doses, and the other elements and quantities are unchecked at this one. No measured shift was compared for Ba. No measured shift was compared for In.", "limits": "There is no silicon channel, gate metal or fixed charge, and the layer was put at the interface by hand. The potentials have no explicit long-range electrostatics. PET-MAD's energies favour large dipoles more than r²SCAN's do, so it probably exaggerates differences between layers. The slab's free faces can set its gap. The melt's height is fixed by an assumed volume for each oxide, which the added thickness mostly repeats.", "note": "This is one small glass. Its step scatters from glass to glass by 0.6 to 1.2 V, depending on the layer, so only the mean of many is a prediction. A state's shares are as the DFT code divides it among the atoms, and another division would give other shares.", "zero_of_the_shifts": "The blank only adds HfO₂ to HfO₂, which should shift nothing, yet its vacuum step lies 0.21 ± 0.05 V from that of the stack with no layer, for an unknown cause. So the zero of these shifts is unsure by about that much, and those from the blank were mostly more negative than the measured ones.", "threshold_shift_of_all_cells_V": {"mean": -0.468, "standard_error": 0.082, "cells": 128, "mean_from_the_stack_with_no_layer": -0.255}, "r2SCAN": {"vacuum_step_hafnia_less_silica_eV": -1.101, "slab_gap_eV": 3.489, "highest_filled_state_shares": {"O": 0.94, "Si": 0.04, "Hf": 0.0, "In": 0.0, "Ba": 0.02}, "lowest_empty_state_shares": {"O": 0.54, "Si": 0.04, "Hf": 0.12, "In": 0.28, "Ba": 0.02}, "threshold_shift_V": -0.441, "largest_force_left_eV_per_angstrom": 0.11, "dopants": {"Ba": {"effective_coordination_number": 4.4, "oxygen_bond_angstrom": 2.62, "share_of_its_oxygens_on_Si": 0.9, "share_of_its_oxygens_on_Hf": 0.3}, "In": {"effective_coordination_number": 4.34, "oxygen_bond_angstrom": 2.104, "share_of_its_oxygens_on_Si": 0.44, "share_of_its_oxygens_on_Hf": 0.67}}, "Si_O_Si_bridges": 40, "oxygens_on_one_Si": 16, "O_O_bonds": 0}, "structure_from_the_learned_potentials": {"cell_angstrom": [10.5, 10.5, 28.0], "elements": "O Si Si Si O O O Si O O O O O O O Si O O Si Si O O Si O O Si O O Si O Si O Si O Si O O O Si O O O O O Si Si O O O Si O O O O Si O O Si O O O O O Si O Si O Si Si Si O O O O O Hf O Hf O O Hf Hf Hf Hf Hf O O O Hf O O O O Hf O Hf O O O O O O O O O O O O O Hf O Hf Hf O Hf Hf O O O O Hf Hf O O O Hf O O Hf O Hf Hf Hf O O O Hf O O O O Hf O O O O In O Ba O O In Ba", "tags": "111010100110101011000100100011101000011111101111011010101000010100111010111121111111212121222221221212221222122122211111211122211122221122122121111111111", "positions_angstrom": [[3.52, 0.157, 13.425], [6.053, 10.135, 10.0], [3.735, 0.05, 15.023], [6.634, 8.382, 7.481], [6.142, 1.688, 13.17], [3.826, 2.789, 8.796], [7.214, 0.788, 10.194], [9.465, 2.589, 8.249], [0.504, 2.255, 7.785], [1.025, 8.721, 10.105], [0.015, 6.446, 10.843], [0.215, 10.23, 7.742], [5.723, 9.42, 11.338], [9.564, 5.928, 6.061], [4.684, 0.394, 9.454], [0.152, 10.073, 6.107], [1.829, 2.336, 13.346], [5.836, 3.639, 11.271], [8.408, 1.641, 5.812], [4.251, 2.934, 7.256], [5.741, 6.997, 7.483], [3.547, 1.75, 11.406], [5.97, 5.375, 7.404], [7.142, 5.053, 6.34], [6.979, 5.986, 11.217], [5.689, 0.572, 6.074], [8.088, 7.968, 6.938], [10.138, 7.206, 8.372], [2.559, 1.109, 12.548], [0.262, 8.327, 12.578], [5.965, 5.078, 10.414], [8.391, 1.663, 7.447], [2.889, 5.816, 10.652], [6.766, 9.087, 8.923], [2.854, 0.858, 6.12], [1.548, 0.157, 5.447], [4.211, 0.313, 5.404], [1.85, 1.157, 9.803], [0.694, 7.215, 9.561], [8.345, 5.452, 17.946], [4.482, 5.839, 10.408], [9.588, 10.233, 10.888], [2.458, 6.908, 11.889], [4.683, 4.481, 6.957], [0.437, 9.515, 11.422], [7.539, 0.98, 13.718], [6.745, 4.148, 13.757], [9.308, 2.26, 9.885], [3.076, 2.492, 6.194], [5.731, 3.236, 12.868], [0.542, 5.568, 13.183], [6.43, 4.784, 8.839], [2.091, 6.385, 9.332], [9.149, 4.119, 7.852], [9.305, 6.106, 16.78], [2.651, 0.53, 7.73], [7.489, 9.836, 13.797], [9.586, 7.378, 6.838], [9.504, 0.503, 5.413], [8.792, 3.213, 5.413], [6.974, 1.133, 5.223], [2.413, 4.453, 11.336], [6.045, 9.573, 6.568], [3.529, 1.49, 9.789], [5.433, 1.809, 7.11], [8.686, 4.574, 6.358], [1.393, 0.099, 12.07], [8.638, 1.055, 10.855], [0.819, 6.828, 12.244], [1.196, 0.878, 8.364], [8.542, 1.541, 12.433], [10.424, 8.464, 5.941], [8.539, 2.865, 18.899], [3.302, 2.953, 17.189], [1.454, 2.596, 19.139], [1.806, 6.127, 16.764], [10.255, 1.339, 20.962], [3.62, 4.351, 18.679], [6.702, 0.631, 17.676], [6.17, 3.541, 16.899], [5.082, 1.752, 17.33], [10.426, 3.75, 18.504], [10.174, 8.944, 18.536], [6.99, 9.324, 18.687], [6.755, 5.118, 22.35], [10.448, 2.183, 17.123], [5.006, 9.07, 22.715], [8.758, 10.472, 18.866], [5.006, 7.702, 21.244], [1.686, 5.089, 18.491], [3.251, 3.868, 20.764], [6.755, 6.586, 20.956], [10.258, 3.867, 20.767], [10.254, 5.116, 22.353], [3.253, 1.338, 20.959], [8.681, 1.122, 17.121], [5.002, 3.821, 22.715], [1.508, 9.067, 22.716], [6.724, 8.422, 16.9], [10.254, 6.586, 20.96], [5.535, 6.605, 15.121], [1.507, 3.82, 22.727], [1.504, 1.009, 22.777], [8.505, 1.013, 22.776], [4.794, 1.181, 15.486], [8.501, 6.265, 22.774], [6.762, 3.865, 20.767], [5.006, 1.011, 22.769], [4.953, 8.415, 18.801], [5.005, 2.452, 21.243], [6.762, 9.115, 20.761], [1.888, 1.419, 17.366], [1.504, 7.701, 21.241], [1.504, 6.263, 22.774], [8.506, 7.704, 21.242], [2.261, 4.235, 13.354], [5.301, 5.412, 19.049], [4.383, 9.083, 15.302], [5.102, 2.802, 19.159], [1.418, 7.935, 19.234], [10.255, 10.364, 22.347], [2.954, 9.152, 18.677], [3.696, 0.463, 18.104], [10.418, 4.888, 16.657], [3.257, 6.587, 20.96], [6.757, 10.367, 22.346], [10.257, 9.116, 20.76], [1.217, 10.303, 18.361], [6.842, 4.287, 18.689], [8.438, 7.959, 19.131], [1.504, 2.454, 21.251], [8.507, 2.456, 21.248], [3.254, 10.363, 22.346], [8.51, 3.821, 22.725], [9.388, 9.799, 16.582], [8.583, 6.646, 15.442], [3.254, 5.116, 22.351], [6.758, 1.338, 20.956], [8.08, 1.473, 15.179], [5.007, 6.263, 22.777], [8.508, 9.07, 22.717], [4.831, 7.634, 16.632], [3.254, 9.115, 20.759], [3.871, 5.682, 17.038], [2.306, 0.395, 15.723], [10.395, 7.284, 17.212], [5.344, 4.626, 15.329], [2.308, 5.24, 15.059], [5.231, 7.734, 12.757], [2.778, 7.961, 17.032], [4.295, 3.77, 13.566], [8.14, 8.662, 15.351], [8.774, 4.548, 12.219]]}, "structure_after_r2SCAN": {"cell_angstrom": [10.5, 10.5, 28.0], "elements": "O Si Si Si O O O Si O O O O O O O Si O O Si Si O O Si O O Si O O Si O Si O Si O Si O O O Si O O O O O Si Si O O O Si O O O O Si O O Si O O O O O Si O Si O Si Si Si O O O O O Hf O Hf O O Hf Hf Hf Hf Hf O O O Hf O O O O Hf O Hf O O O O O O O O O O O O O Hf O Hf Hf O Hf Hf O O O O Hf Hf O O O Hf O O Hf O Hf Hf Hf O O O Hf O O O O Hf O O O O In O Ba O O In Ba", "tags": "111010100110101011000100100011101000011111101111011010101000010100111010111121111111212121222221221212221222122122211111211122211122221122122121111111111", "positions_angstrom": [[3.716, 0.19, 13.319], [6.097, 10.15, 10.012], [4.102, 0.09, 14.881], [6.634, 8.382, 7.481], [6.32, 1.729, 13.06], [3.826, 2.789, 8.796], [7.288, 0.78, 10.182], [9.465, 2.589, 8.249], [0.504, 2.255, 7.785], [1.076, 8.735, 10.102], [0.052, 6.478, 10.842], [0.215, 10.23, 7.742], [5.792, 9.466, 11.369], [9.564, 5.928, 6.061], [4.717, 0.398, 9.458], [0.152, 10.073, 6.107], [1.957, 2.355, 13.387], [5.888, 3.658, 11.203], [8.408, 1.641, 5.812], [4.251, 2.934, 7.256], [5.741, 6.997, 7.483], [3.564, 1.799, 11.373], [5.97, 5.375, 7.404], [7.142, 5.053, 6.34], [7.015, 6.02, 11.182], [5.689, 0.572, 6.074], [8.088, 7.968, 6.938], [10.138, 7.206, 8.372], [2.651, 1.127, 12.556], [0.329, 8.338, 12.587], [6.0, 5.105, 10.396], [8.391, 1.663, 7.447], [2.929, 5.839, 10.598], [6.766, 9.087, 8.923], [2.854, 0.858, 6.12], [1.548, 0.157, 5.447], [4.211, 0.313, 5.404], [1.86, 1.139, 9.801], [0.714, 7.239, 9.547], [8.771, 5.639, 17.724], [4.52, 5.876, 10.368], [9.674, 10.258, 10.888], [2.503, 6.918, 11.836], [4.683, 4.481, 6.957], [0.515, 9.533, 11.431], [7.744, 1.099, 13.632], [6.881, 4.182, 13.654], [9.355, 2.276, 9.861], [3.076, 2.492, 6.194], [5.855, 3.262, 12.797], [0.632, 5.546, 13.144], [6.43, 4.784, 8.839], [2.101, 6.396, 9.295], [9.149, 4.119, 7.852], [9.737, 6.275, 16.557], [2.651, 0.53, 7.73], [7.794, 9.973, 13.668], [9.586, 7.378, 6.838], [9.504, 0.503, 5.413], [8.792, 3.213, 5.413], [6.974, 1.133, 5.223], [2.489, 4.461, 11.286], [6.045, 9.573, 6.568], [3.542, 1.483, 9.776], [5.433, 1.809, 7.11], [8.686, 4.574, 6.358], [1.483, 0.097, 12.109], [8.716, 1.07, 10.823], [0.878, 6.835, 12.239], [1.196, 0.878, 8.364], [8.707, 1.674, 12.348], [10.424, 8.464, 5.941], [8.982, 3.065, 18.708], [3.749, 3.113, 16.931], [1.939, 2.812, 18.924], [2.217, 6.339, 16.578], [10.714, 1.548, 20.749], [4.036, 4.491, 18.469], [7.137, 0.795, 17.53], [6.589, 3.696, 16.697], [5.536, 1.9, 17.117], [10.865, 3.932, 18.289], [10.632, 9.133, 18.32], [7.441, 9.487, 18.482], [7.214, 5.327, 22.138], [10.889, 2.355, 16.93], [5.465, 9.279, 22.502], [9.221, 10.656, 18.654], [5.465, 7.911, 21.032], [2.12, 5.271, 18.282], [3.71, 4.077, 20.552], [7.214, 6.795, 20.743], [10.717, 4.077, 20.555], [10.713, 5.326, 22.14], [3.712, 1.548, 20.746], [9.113, 1.286, 16.926], [5.461, 4.03, 22.502], [1.966, 9.276, 22.504], [7.175, 8.576, 16.7], [10.713, 6.796, 20.747], [6.004, 6.696, 14.99], [1.966, 4.029, 22.514], [1.963, 1.219, 22.564], [8.964, 1.222, 22.563], [5.17, 1.217, 15.325], [8.96, 6.474, 22.561], [7.221, 4.075, 20.554], [5.465, 1.22, 22.556], [5.416, 8.59, 18.619], [5.464, 2.661, 21.031], [7.221, 9.324, 20.548], [2.319, 1.584, 17.192], [1.963, 7.911, 21.029], [1.963, 6.472, 22.561], [8.964, 7.913, 21.03], [2.396, 4.269, 13.288], [5.724, 5.586, 18.779], [4.803, 9.14, 15.1], [5.534, 2.978, 18.947], [1.867, 8.12, 19.014], [10.714, 10.573, 22.135], [3.413, 9.344, 18.486], [4.145, 0.665, 17.952], [10.847, 5.054, 16.454], [3.716, 6.797, 20.747], [7.216, 10.576, 22.134], [10.716, 9.325, 20.548], [1.67, 10.502, 18.223], [7.273, 4.454, 18.464], [8.908, 8.146, 18.919], [1.963, 2.664, 21.038], [8.966, 2.665, 21.036], [3.713, 10.572, 22.133], [8.969, 4.031, 22.513], [9.825, 9.977, 16.358], [9.052, 6.81, 15.203], [3.713, 5.325, 22.138], [7.217, 1.547, 20.744], [8.335, 1.639, 15.053], [5.466, 6.473, 22.564], [8.967, 9.279, 22.505], [5.302, 7.752, 16.474], [3.713, 9.324, 20.547], [4.263, 5.789, 16.792], [2.705, 0.41, 15.646], [10.831, 7.453, 16.998], [5.514, 4.745, 15.215], [2.648, 5.518, 14.818], [5.286, 7.66, 12.668], [3.262, 8.11, 16.876], [4.429, 3.801, 13.492], [8.571, 8.806, 15.134], [8.884, 4.564, 12.126]]}, "run_times": ["melt and quench of 2 cells with the learned potential PET-MAD, 64 runs (153 atoms): 2,117 to 4,718 s each on 4 vCPUs (AMD EPYC, Intel Xeon).", "r²SCAN relaxation, 128 runs (153 atoms): 93 to 873 s each on 16 vCPUs (AMD EPYC, Intel Xeon).", "HSE06 single point, 4 runs (153 atoms): 339 to 853 s each on 16 vCPUs (AMD EPYC, Intel Xeon)."]}